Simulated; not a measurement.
{"formula": "SbHCl6", "space_group": "P-1", "property": "spin–orbit splittings at the band edges", "method": {"name": "r²SCAN with spin–orbit coupling", "program": "dft", "known_error": "In our tests on 11 semiconductors with no atom heavier than tellurium, r²SCAN's split-off energies were typically 5% under the measured ones (in Carrier and Wei, arXiv:cond-mat/0403409), while its gaps are usually too narrow, and its spin splittings have had only one test against measurement (Sakano et al., arXiv:1205.3005)."}, "notes": ["The bands, and so the gap, were made self-consistent with spin–orbit coupling, with no atom moved.", "The crystal has an inversion, which with time reversal keeps every level twofold, so no band's spins are split.", "Coordinates of k are in the reciprocal axes of the conventional cell.", "The remaining notes are on the crystal's structure and ground state.", "The gap of a halide in r²SCAN+rVV10 is typically 25 to 35% too narrow, by our tests."], "structure": {"cell": {"a": 6.254, "b": 6.242, "c": 6.979, "alpha": 86.75, "beta": 59.88, "gamma": 59.07}, "sites": [["Sb", "1a", 0, 0, 0], ["H", "1d", 0.5, 0, 0], ["Cl", "2i", 0.1451, 0.2373, 0.754], ["Cl", "2i", 0.195, 0.0667, 0.2149], ["Cl", "2i", 0.471, 0.6168, 0.7485]], "relaxed_in": "r²SCAN+rVV10", "starting_structure": "a calculated one from the Alexandria database"}, "values": {"r²SCAN_gap_without_the_coupling_eV": 2.33, "r²SCAN_gap_with_the_coupling_eV": 2.33, "valence_top_at": "near k = (0.67, 0.33, 0.33)", "conduction_bottom_at": "Γ", "valence_spin_splitting_meV": 0, "valence_spin_splitting_coefficient_α_eV_Å": 0, "conduction_spin_splitting_meV": 0, "conduction_spin_splitting_coefficient_α_eV_Å": 0}, "ground_state": {"method": "r²SCAN+rVV10", "program": "dft", "energy_above_hull_meV_per_atom": 19, "magnetic_order": "none"}, "notes_on_the_results": {"notes": ["Without the coupling, neither edge is a threefold level that lies clear of the other bands, so no split-off energy is given."]}, "run_times": {"this_property": ["r²SCAN single point (8 atoms, 48 k-points): 7 s on 4 vCPUs (Intel Xeon).", "r²SCAN single point (8 atoms, 210 k-points): 11 s on 16 vCPUs (Intel Xeon).", "r²SCAN single point with band energies (8 atoms, 48 k-points, bands at 197 k-points): 6 s on 16 vCPUs (Intel Xeon).", "r²SCAN single point with band energies (8 atoms, 48 k-points, bands at 44 k-points): 10 s on 4 vCPUs (Intel Xeon).", "r²SCAN+SOC single point with band energies (8 atoms, 48 k-points, with a search for the band edges over many further k-points): 11 s on 16 vCPUs (Intel Xeon).", "Together these used 8.6 vCPU-minutes."]}}